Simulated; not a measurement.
{"subject": "Diffusion of one W adatom at an A step (with a square microfacet) of Al(111)", "series": ["Adatoms at an A step (with a square microfacet) of Al(111), in which the adatom changes", "W adatoms at an A step (with a square microfacet) of metals' close-packed faces, in which the substrate's metal changes"], "substrate": "The cell has Al₈₀ and one adatom, in 11.28 × 11.63 Å at 90°, and is 24.7 Å high. It was cut from the fcc crystal (a = 3.990 Å in r²SCAN+rVV10), with close-packed rows along x, and its lowest 40 atoms are held. The slab is the vicinal (3 2 2) face, whose straight steps have no kinks and lie only four or five rows apart. The clean slab was relaxed in each semilocal method, also from one random shake, which found nothing lower by over 0.02 eV. No other reconstruction was tried, whatever the real face does.", "method": {"r²SCAN+rVV10": "Plane-wave PAW in the DFT code, with a cutoff of 450 eV (the middle of a smooth one), 3 × 3 k-points centred on Γ, Gaussian smearing of 0.15 eV extrapolated to zero, and a dipole correction. Spin is collinear, with a free moment. Each site and saddle is converged to 0.03 eV/Å on DFT's own forces, and each saddle's DFT curvature along its path is negative or nearly zero, unless a doubt says otherwise. Forces had an SCF tolerance of 1e-6 eV an atom, which is looser than the default. Each energy had the default, and the program's search for lower electronic states.", "PBEsol": "Converged in the same way at its own lattice constant (+0.6%), with a cutoff of 420 eV. r²SCAN+rVV10's points didn't give its barriers, so it had a search of its own, from those paths.", "RPBE": "Converged in the same way at its own lattice constant (+1.9%), with a cutoff of 420 eV. Its points began at r²SCAN+rVV10's, and it had no search of its own for other sites or paths.", "search": "The learned potential PET-MAD-S v1.6.0, corrected to this case's 51 r²SCAN+rVV10 points, proposed the structures. From 20 unlike places it found 11 sites and traced 11 paths between sites. Exchange with the surface's atoms isn't covered. Every energy here is DFT's, but which sites a saddle joins, and the stability of each point in other directions, rest on that corrected potential.", "left_out": "The energies have no zero-point or thermal part, and no spin–orbit coupling. The cell is neutral, and the surface has no defects but those named."}, "known_errors": ["Against 5 measured barriers along steps, r²SCAN+rVV10's median error is 35% (0.27 eV), and against 10 measured Ehrlich–Schwoebel barriers it is 0.15 eV (120% of their mean size), with 0.68 eV the worst. PBEsol's are 39% and 136%, and RPBE's 30% and 98%. Always guessing the median measured value would err by 18% and 0.05 eV (44%), so both miss our marks. It was noticed afterwards that one measured descent probably counts from a trap at the step's brink. Counted so, r²SCAN+rVV10's median error falls to 0.10 eV (85%), which still misses. Real steps have kinks, at which descent can be easier. On flat faces, mostly of metals, r²SCAN+rVV10's barriers have a median error of 26% against 87 measurements, which misses our mark of 20%.", "Against 26 measured adsorption energies of metal atoms, nearly all on metals, r²SCAN+rVV10's median error is 26% (0.53 eV; always guessing the measured median gives 15%), and it binds too strongly in 21. That misses our mark of 10%.", "A harder search from other starts, begun on another potential, was made for 7 random cases of this sort (1 slower one had not ended, and may do worse). It changed none of 27 barriers by over 0.03 eV, and 1 more had a value in only one of the searches. Rearranged structures are only met by chance, and it met one over 0.1 eV below the usual search's lowest in none of those cases.", "In 4 random cases at steps, one more layer with a finer k-mesh and more vacuum changed barriers by a mean of 0.02 eV (4% of their mean size) and at most 0.05 eV, and adsorption energies by a mean of 0.01 eV (1% or less of their mean size) and at most 0.01 eV. It changed one case's Ehrlich–Schwoebel barriers by more, from +0.09 to -0.06 eV by a hop, and from -0.07 to -0.16 by exchange. Wider terraces weren't tried. "], "meanings": "An adsorption energy is from the clean slab and the free atom, and is negative where the atom binds. The terrace's hop runs along the step, between the first and second rows behind the edge's own. A barrier for descending counts from the lowest site at the brink, or from the terrace's if the brink has none. An Ehrlich–Schwoebel barrier is the descent's saddle less that of the terrace's hop. In an exchange the adatom takes the place of an atom of the edge, and pushes it out to the step's foot. Exchange on the terrace and along the foot isn't covered, though on some (100) faces it is the terrace's easier move.", "doubts": ["Some of these results are doubtful; see the notes after them."], "energies_eV": {"barrier for hopping on the terrace": {"r²SCAN+rVV10": 0.168, "PBEsol": 0.151, "RPBE": 0.178}, "barrier for hopping along the step's foot": {"r²SCAN+rVV10": 0.737, "RPBE": 0.613}, "energy at the step's foot, from the terrace": {"r²SCAN+rVV10": -1.892, "PBEsol": -1.896, "RPBE": -1.699}, "adsorption energy at the step's foot": {"r²SCAN+rVV10": -5.574, "PBEsol": -6.518, "RPBE": -5.294}, "adsorption energy in the rearranged structure": {"r²SCAN+rVV10": -7.825}}, "not_found": ["The barrier for hopping along the step's foot isn't given in PBEsol, as its search lost a lower site.", "r²SCAN+rVV10 has no barrier for descending by a hop, as the paths that were tried lead down into a rearranged structure.", "PBEsol has no barrier for descending by a hop, as the paths that were tried lead down into a rearranged structure."], "agreement_between_methods": ["The barrier for hopping along the step's foot spans 0.124 eV among these 2 methods, or 18% of their mean size.", "The adsorption energy at the step's foot spans 1.224 eV among these 3 methods, or 21% of their mean size.", "They agree on the sign of each energy that more than one of them gives."], "sites_and_saddles_in_r²SCAN+rVV10": {"terrace site": {"nearest_neighbours_A": "2 Al at 2.46, 1 Al at 2.62, 1 Al at 2.69", "distance_beyond_the_edge's_row_A": -3.48, "height_over_the_edge's_row_A": 1.65, "most_displaced_atom_of_the_slab": "Al, by 0.39 Å", "adatom's_Hirshfeld_moment_muB": 1.8, "cell's_moment_muB": 1.78, "change_in_the_work_function_eV": -0.19, "atoms_around_the_adatom_A": "W 0.00 0.00 0.00; Al 0.79 1.19 -2.00; Al -1.00 -1.74 -1.43; Al 1.89 -1.34 -1.23; Al -1.98 0.88 -1.58; Al 0.59 -1.08 -3.81; Al 0.57 -3.92 -0.93; Al 3.56 1.02 -1.90"}, "saddle on the terrace": {"energy_over_the_terrace_site_eV": 0.168, "nearest_neighbours_A": "1 Al at 2.41, 1 Al at 2.55, 1 Al at 2.61, 1 Al at 2.79", "distance_beyond_the_edge's_row_A": -4.43, "height_over_the_edge's_row_A": 1.63, "most_displaced_atom_of_the_slab": "Al, by 0.56 Å", "adatom's_Hirshfeld_moment_muB": 1.99, "cell's_moment_muB": 1.99, "change_in_the_work_function_eV": -0.11, "adatom's_rough_share_of_the_motion_along_the_path": 0.38, "atoms_around_the_adatom_A": "W 0.00 0.00 0.00; Al 1.17 0.09 -2.10; Al -2.02 0.00 -1.56; Al -0.60 -2.30 -1.06; Al -0.42 2.24 -1.60; Al 2.16 -2.13 -0.94; Al 2.44 2.48 -2.13; Al -0.51 0.40 -4.14"}, "site at the step's foot": {"energy_over_the_terrace_site_eV": -1.892, "nearest_neighbours_A": "2 Al at 2.47, 2 Al at 2.54, 1 Al at 2.71, 1 Al at 2.79", "distance_beyond_the_edge's_row_A": 1.82, "height_over_the_edge's_row_A": -0.52, "most_displaced_atom_of_the_slab": "Al, by 0.34 Å", "adatom's_Hirshfeld_moment_muB": 0.0, "change_in_the_work_function_eV": -0.05, "atoms_around_the_adatom_A": "W 0.00 0.00 0.00; Al 1.65 -0.28 -1.82; Al -1.65 -0.28 -1.82; Al -1.59 1.95 0.30; Al 1.59 1.95 0.30; Al 0.00 -2.49 -1.06; Al 0.00 1.93 -2.02; Al 2.86 -2.66 -1.26; Al -2.86 -2.66 -1.26"}, "saddle along the step's foot": {"energy_over_the_terrace_site_eV": -1.155, "nearest_neighbours_A": "1 Al at 2.40, 2 Al at 2.58, 1 Al at 2.63, 2 Al at 2.85", "distance_beyond_the_edge's_row_A": 2.78, "height_over_the_edge's_row_A": -0.66, "most_displaced_atom_of_the_slab": "Al, by 0.58 Å", "adatom's_Hirshfeld_moment_muB": 0.67, "cell's_moment_muB": 0.83, "change_in_the_work_function_eV": -0.07, "adatom's_rough_share_of_the_motion_along_the_path": 0.14, "atoms_around_the_adatom_A": "W 0.00 0.00 0.00; Al 0.01 0.88 -2.24; Al -1.40 -1.86 -1.10; Al 1.41 -1.86 -1.11; Al 0.01 2.63 -0.03; Al 2.52 0.58 -1.22; Al -2.51 0.58 -1.23; Al 0.01 -1.38 -3.78; Al -2.86 2.83 0.17; Al 2.88 2.84 0.17"}, "rearranged structure": {"energy_over_the_terrace_site_eV": -4.144, "nearest_neighbours_A": "2 Al at 2.64, 1 Al at 2.66, 1 Al at 2.71, 1 Al at 2.72, 2 Al at 2.73, 1 Al at 2.76, 1 Al at 2.77", "distance_beyond_the_edge's_row_A": -2.37, "height_over_the_edge's_row_A": -0.24, "most_displaced_atom_of_the_slab": "Al, by 2.72 Å, with its neighbours 1 Al at 2.69, 1 Al at 2.70, 1 W at 2.71, 1 Al at 2.77 Å", "adatom's_Hirshfeld_moment_muB": 0.0, "change_in_the_work_function_eV": 0.01, "atoms_around_the_adatom_A": "W 0.00 0.00 0.00; Al -1.40 0.35 -2.20; Al 1.40 0.36 -2.21; Al 0.01 -2.01 -1.74; Al -1.34 -2.25 0.68; Al 1.42 -2.22 0.65; Al 1.36 2.36 -0.23; Al -1.38 2.35 -0.21; Al -2.75 0.01 0.23; Al 2.76 0.06 0.22; Al 0.00 2.78 -2.71; Al -2.85 -2.06 -1.74; Al 2.86 -2.06 -1.76"}}, "clean_surface": {"work_function_eV": {"r²SCAN+rVV10": 4.23, "PBEsol": 4.17, "RPBE": 4.04}}, "free_atom": {"moment_muB": {"r²SCAN+rVV10": 6.0, "PBEsol": 6.0, "RPBE": 6.0}, "note": "Each is that method's lowest state, while the real atom has 4 unpaired electrons (by ASE's table)."}, "notes_on_the_results": {"doubts": ["The search in r²SCAN+rVV10 and PBEsol ended with a site or path that DFT hadn't converged and that might change a barrier.", "In PBEsol the routes are those of an earlier round of the search. The last round's corrected potential lost one of them, or put its site or top at a point that DFT hadn't converged, within 0.1 eV.", "The search met a structure in which the atom has gone beneath the surface, or displaced or reacted with its atoms, and which is 2.25 eV lower in r²SCAN+rVV10 and 2.03 eV lower in PBEsol. So any barriers are those of a metastable adatom, and the barrier to that structure, which wasn't calculated, may be lower.", "In r²SCAN+rVV10 and PBEsol a path between sites leads down into a rearranged structure, on the corrected potential. It wasn't counted as a hop, so the atom may well sink or react before it hops, and no rates are given."]}, "run_times": ["r²SCAN+rVV10 relaxation of a bulk metal in the DFT code (1 atoms): 7 s on 8 vCPUs (AMD EPYC).", "r²SCAN+rVV10 relaxation of a clean slab (80 atoms): 116 s on 16 vCPUs (AMD EPYC).", "search for sites and paths on the learned potential PET-MAD-S v1.6.0 (81 atoms): 926 s on 8 vCPUs (AMD EPYC).", "r²SCAN+rVV10 single points that steer the search in the DFT code, 12 runs (81 atoms): 65 to 201 s each on 16 vCPUs (AMD EPYC, AMD EPYC 9755, Intel Xeon).", "search for sites and paths on the learned potential PET-MAD-S v1.6.0, corrected to the DFT points so far, 14 runs (81 atoms): 382 to 1,595 s each on 8 vCPUs (AMD EPYC, Intel Xeon).", "r²SCAN+rVV10 points that settle a minimum, and its search for lower states, in the DFT code, 5 runs (81 atoms): 196 to 573 s each on 16 vCPUs (AMD EPYC, AMD EPYC 9755, Intel Xeon, Intel Xeon 6975P-C).", "r²SCAN+rVV10 points that settle a saddle, and its search for lower states, in the DFT code, 5 runs (81 atoms): 345 to 1,243 s each on 16 vCPUs (Intel Xeon, Intel Xeon 6975P-C).", "r²SCAN+rVV10 single point of a clean slab, with the search for lower states, in the DFT code (80 atoms): 119 s on 16 vCPUs (AMD EPYC).", "r²SCAN+rVV10 states of a free atom in the DFT code (1 atoms): 31 s on 8 vCPUs (AMD EPYC).", "PBEsol relaxation of a bulk metal in the DFT code (1 atoms): 5 s on 8 vCPUs (AMD EPYC).", "PBEsol relaxation of a clean slab, 2 runs (80 atoms): 12 to 68 s each on 16 vCPUs (AMD EPYC).", "PBEsol single point of a clean slab, with the search for lower states, in the DFT code (80 atoms): 74 s on 16 vCPUs (AMD EPYC).", "PBEsol states of a free atom in the DFT code (1 atoms): 13 s on 8 vCPUs (AMD EPYC).", "PBEsol points that settle a minimum, and its search for lower states, in the DFT code, 9 runs (81 atoms): 122 to 533 s each on 16 vCPUs (AMD EPYC, AMD EPYC 9755, Intel Xeon, Intel Xeon 6975P-C, Intel Xeon Platinum 8375C).", "PBEsol points that settle a saddle, and its search for lower states, in the DFT code, 10 runs (81 atoms): 176 to 1,407 s each on 16 vCPUs (AMD EPYC, Intel Xeon).", "PBEsol single points that steer the search in the DFT code, 8 runs (81 atoms): 51 to 131 s each on 16 vCPUs (Intel Xeon, Intel Xeon 6975P-C).", "search for sites and paths on the learned potential PET-MAD-S v1.6.0, corrected to the DFT points so far, 2 runs (81 atoms): 345 to 531 s each on 16 vCPUs (AMD EPYC, Intel Xeon).", "RPBE relaxation of a bulk metal in the DFT code (1 atoms): 6 s on 8 vCPUs (AMD EPYC).", "RPBE relaxation of a clean slab, 2 runs (80 atoms): 13 to 66 s each on 16 vCPUs (AMD EPYC).", "RPBE single point of a clean slab, with the search for lower states, in the DFT code (80 atoms): 107 s on 16 vCPUs (AMD EPYC).", "RPBE states of a free atom in the DFT code (1 atoms): 13 s on 8 vCPUs (AMD EPYC).", "RPBE points that settle a minimum, and its search for lower states, in the DFT code, 2 runs (81 atoms): 108 to 296 s each on 16 vCPUs (AMD EPYC, AMD EPYC 9755).", "RPBE points that settle a saddle, and its search for lower states, in the DFT code, 4 runs (81 atoms): 316 to 523 s each on 16 vCPUs (AMD EPYC 9755, Intel Xeon, Intel Xeon 6975P-C).", "r²SCAN+rVV10 points that settle a minimum, and its search for lower states, in the DFT code (81 atoms): 29 s on one H100."]}